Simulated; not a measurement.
{"formula": "Ca2ScAlS5", "space_group": "Cmc2_1", "property": "phonon spectrum", "method": {"name": "harmonic phonons by finite displacements in r²SCAN", "program": "The DFT code for the forces and phonopy 4.13 for the dynamical matrices, with our own scripts for the force constants, their interpolation and the sums", "known_error": "In our tests of r²SCAN on insulators without moments, the highest optical frequency at Γ, without any longitudinal shift, was typically 1.3% from the measured one (91 crystals) and the entropy at 298 K 1.2% (62), with nine in ten within about 6 and 4%, but one soft polar mode was 30% too low. Those tests had phonopy's usual interpolation, and not this one, which hasn't been tested against measurement. It's least sure for the softest sound waves, which it can make too stiff or too soft, and so for the displacements, above all in layers, chains or molecules."}, "notes": ["The force constants are from frozen waves at 6 distinct wavevectors, on a superlattice that is at least 7 Å across.", "The LO–TO splitting is from Born charges and ε∞ found by perturbation theory with r²SCAN.", "The optical frequencies at Γ are without the shift of the longitudinal modes.", "On a superlattice under 10 Å across the displacements may be off by 5% or more, since it has few of the long waves on which they rest.", "The sums over the modes are given whether or not the crystal survives to each temperature, and leave out anharmonicity and thermal expansion.", "An instability between the calculated wavevectors could be missed, as could a weak one to a uniform strain.", "The Debye temperature is that of a Debye spectrum with the same mean frequency, and can lie far from the usual one, which rests on the sound waves.", "Wavevectors q are in the reciprocal axes of the conventional cell. After ≡ comes the shortest equivalent one.", "The remaining notes are on the crystal's structure and ground state.", "The gap in r²SCAN is typically 20 to 30% too narrow, by our tests."], "values": {"has_imaginary_modes": false, "highest_frequency_cm-1": 537, "optical_frequencies_at_gamma_cm-1": [67, 76, 84, 89, 95, 104, 105, 108, 114, 122, 128, 137, 141, 145, 148, 156, 158, 170, 172, 178, 180, 189, 194, 198, 200, 206, 209, 211, 214, 218, 226, 236, 236, 239, 242, 251, 257, 286, 300, 304, 318, 327, 332, 344, 344, 412, 413, 426, 427, 511, 534], "highest_longitudinal_frequency_at_gamma_cm-1": 537, "frequencies_at_zone_boundary_cm-1": {"q = (1, 0, 0) ≡ (0, 1, 0)": [40, 52, 64, 71, 75, 76, 86, 100, 102, 105, 110, 112, 114, 119, 134, 139, 148, 154, 158, 161, 168, 169, 175, 185, 187, 189, 196, 200, 201, 211, 215, 224, 226, 228, 234, 239, 242, 250, 250, 266, 295, 299, 305, 324, 339, 344, 345, 359, 412, 413, 440, 450, 511, 536], "q = (0, 0, 1/2)": [42, 42, 48, 48, 64, 64, 98, 98, 105, 105, 111, 111, 128, 128, 138, 138, 147, 147, 164, 164, 170, 170, 181, 181, 190, 190, 198, 198, 206, 206, 213, 213, 224, 224, 241, 241, 245, 245, 263, 263, 293, 293, 322, 322, 331, 331, 348, 348, 413, 413, 428, 428, 532, 532], "q = (1, 0, 1/2) ≡ (0, 1, 1/2)": [43, 43, 70, 70, 73, 73, 84, 84, 101, 101, 121, 121, 130, 130, 140, 140, 148, 148, 152, 152, 167, 167, 182, 182, 189, 189, 197, 197, 202, 202, 213, 213, 228, 228, 238, 238, 241, 241, 268, 268, 297, 297, 317, 317, 341, 341, 350, 350, 413, 413, 441, 441, 526, 526], "q = (1/2, 1/2, 0)": [81, 85, 108, 111, 123, 125, 129, 137, 138, 139, 142, 145, 148, 149, 154, 162, 173, 176, 184, 187, 189, 190, 193, 196, 198, 205, 207, 214, 224, 226, 231, 237, 237, 238, 247, 247, 257, 258, 262, 270, 286, 291, 300, 305, 315, 315, 361, 368, 408, 409, 425, 431, 492, 496], "q = (1/2, 1/2, 1/2)": [83, 83, 110, 110, 126, 126, 133, 133, 138, 138, 147, 147, 151, 151, 154, 154, 176, 176, 179, 179, 189, 189, 198, 198, 201, 201, 211, 211, 223, 223, 234, 234, 240, 240, 246, 246, 257, 257, 266, 266, 295, 295, 297, 297, 315, 315, 365, 365, 408, 408, 428, 428, 494, 494]}, "dispersion_cm-1": {"(ζ, 0, 0)": {"ζ = 0": [0, 0, 0, 67, 76, 84, 89, 95, 104, 106, 108, 114, 122, 128, 138, 141, 145, 148, 156, 158, 170, 172, 178, 180, 189, 194, 198, 204, 206, 209, 211, 218, 223, 226, 236, 236, 242, 251, 257, 286, 300, 304, 318, 324, 327, 332, 344, 345, 412, 426, 427, 453, 511, 534], "ζ = 1/2*": [80, 85, 108, 111, 123, 124, 133, 135, 138, 139, 142, 147, 149, 151, 152, 162, 173, 175, 185, 186, 189, 190, 192, 194, 198, 205, 209, 214, 224, 225, 231, 236, 239, 240, 246, 246, 257, 259, 263, 269, 287, 290, 300, 305, 314, 315, 361, 368, 408, 409, 425, 431, 492, 496], "ζ = 1": [40, 52, 64, 71, 75, 76, 86, 100, 102, 105, 110, 112, 114, 119, 134, 139, 148, 154, 158, 161, 168, 169, 175, 185, 187, 189, 196, 200, 201, 211, 215, 224, 226, 228, 234, 239, 242, 250, 250, 266, 295, 299, 305, 324, 339, 344, 345, 359, 412, 413, 440, 450, 511, 536]}, "(0, ζ, 0)": {"ζ = 0": [0, 0, 0, 67, 76, 89, 89, 95, 104, 105, 110, 114, 122, 132, 137, 141, 148, 153, 156, 158, 170, 174, 178, 180, 189, 195, 198, 200, 209, 209, 211, 214, 218, 230, 236, 239, 242, 242, 257, 283, 286, 302, 304, 327, 329, 343, 345, 359, 412, 413, 426, 455, 511, 537], "ζ = 1/2*": [31, 36, 53, 67, 69, 80, 86, 92, 103, 104, 111, 114, 124, 128, 137, 143, 143, 150, 156, 162, 169, 172, 177, 182, 187, 192, 197, 200, 206, 211, 215, 216, 224, 230, 236, 239, 242, 242, 253, 273, 292, 301, 305, 324, 335, 343, 345, 359, 412, 413, 432, 453, 511, 536], "ζ = 1": [40, 52, 64, 71, 75, 76, 86, 100, 102, 105, 110, 112, 114, 119, 134, 139, 148, 154, 158, 161, 168, 169, 175, 185, 187, 189, 196, 200, 201, 211, 215, 224, 226, 228, 234, 239, 242, 250, 250, 266, 295, 299, 305, 324, 339, 344, 345, 359, 412, 413, 440, 450, 511, 536]}, "(0, 0, ζ)": {"ζ = 0": [0, 0, 0, 74, 76, 84, 90, 96, 104, 105, 108, 114, 128, 134, 137, 141, 145, 148, 156, 158, 172, 172, 178, 180, 194, 194, 198, 200, 206, 211, 211, 214, 226, 227, 236, 239, 242, 247, 251, 272, 286, 300, 318, 327, 330, 332, 344, 352, 412, 413, 427, 429, 529, 534], "ζ = 1/4*": [23, 25, 33, 63, 66, 79, 94, 101, 105, 105, 106, 118, 120, 135, 135, 142, 142, 153, 157, 160, 171, 173, 179, 181, 191, 194, 198, 199, 205, 209, 211, 214, 223, 227, 240, 241, 241, 246, 254, 270, 288, 298, 319, 325, 331, 332, 345, 351, 412, 413, 428, 429, 530, 534], "ζ = 1/2": [42, 42, 48, 48, 64, 64, 98, 98, 105, 105, 111, 111, 128, 128, 138, 138, 147, 147, 164, 164, 170, 170, 181, 181, 190, 190, 198, 198, 206, 206, 213, 213, 224, 224, 241, 241, 245, 245, 263, 263, 293, 293, 322, 322, 331, 331, 348, 348, 413, 413, 428, 428, 532, 532]}}, "density_of_states": {"bin_width_cm-1": 40, "percent_of_modes": [0, 4, 11, 15, 18, 17, 10, 8, 6, 0, 7, 1, 3, 1]}, "mean_frequency_cm-1": 226, "mean_frequency_by_element_cm-1": {"Ca": 154, "Sc": 216, "Al": 332, "S": 235}, "debye_temperature_of_the_mean_frequency_K": 433, "widest_gap_cm-1": 39, "branch_groups": [{"branches": 48, "range_cm-1": [0, 368], "kinetic_energy_percent": {"S": 58, "Ca": 25, "Sc": 12}}, {"branches": 4, "range_cm-1": [407, 455], "kinetic_energy_percent": {"Al": 54, "S": 41}}, {"branches": 2, "range_cm-1": [492, 537], "kinetic_energy_percent": {"Al": 62, "S": 37}}], "zero_point_energy_meV_per_atom": 41.9, "vibrational_free_energy_meV_per_atom": {"50 K": 42, "100 K": 39, "200 K": 26, "298 K": 2, "600 K": -111, "1000 K": -320}, "vibrational_entropy_J_per_K_mol_atoms": {"50 K": 1.8, "100 K": 7.5, "200 K": 18.8, "298 K": 27.2, "600 K": 43.6, "1000 K": 56.1}, "isochoric_heat_capacity_J_per_K_mol_atoms": {"50 K": 4.4, "100 K": 12.3, "200 K": 19.8, "298 K": 22.3, "600 K": 24.2, "1000 K": 24.7}, "isochoric_specific_heat_at_298_K_J_per_g_K": 0.642, "mean_on_site_force_constant_N_per_m": {"Ca": 64, "Sc": 144, "Al": 212, "S": 121}, "rms_displacement_along_one_axis_at_298_K_Å": {"Ca": 0.115, "Sc": 0.089, "Al": 0.091, "S": 0.094}, "rms_displacement_along_one_axis_at_0_K_Å": {"Ca": 0.057, "Sc": 0.047, "Al": 0.052, "S": 0.052}, "rms_displacement_by_axis_at_298_K_Å": {"Ca": {"a": 0.092, "b": 0.124, "c": 0.126}, "Sc": {"a": 0.081, "b": 0.088, "c": 0.097}, "Al": {"a": 0.081, "b": 0.1, "c": 0.092}, "S": {"a": 0.088, "b": 0.097, "c": 0.097}}}, "structure": {"cell": {"a": 3.767, "b": 16.714, "c": 12.063}, "sites": [["Ca", "4a", 0, 0.1108, 0], ["Ca", "4a", 0, 0.131, 0.3512], ["Sc", "4a", 0, 0.2111, 0.6424], ["Al", "4a", 0, 0.4412, 0.2402], ["S", "4a", 0, 0.0476, 0.6347], ["S", "4a", 0, 0.2879, 0.9995], ["S", "4a", 0, 0.311, 0.2926], ["S", "4a", 0, 0.3583, 0.6694], ["S", "4a", 0, 0.4973, 0.9006]], "relaxed_in": "r²SCAN", "starting_structure": "a calculated one from the Alexandria database"}, "ground_state": {"method": "r²SCAN", "program": "dft", "energy_above_hull_meV_per_atom": 28, "magnetic_order": "none"}, "notes_on_the_results": {"notes": ["For the interpolation, each force constant, apart from the dipoles' part, which is summed by Ewald's method, is shared among its pair's periodic images, with weights that fall as the seventh power of their distance, and the shares are then adjusted to meet Born and Huang's conditions of rotational invariance and zero stress. That leaves the modes at the superlattice's own wavevectors as they were calculated.", "The zone's boundary is listed only where a wave doubles the cell. The softest mode there has 47% of its kinetic energy on S and 39% on Ca. Ca moves furthest.", "The dispersion's lines are in the reciprocal axes of the conventional cell, and run from Γ up to the wave that doubles the primitive cell. A point with * is interpolated, which is least sure for the lowest branches, and can make a real mode imaginary, or an imaginary one real. At ζ = 0 the longitudinal modes have their shift for that direction. On a superlattice under 10 Å across, a low mode with * can be off by half or more, as one was in our test of HfVGe."]}, "run_times": {"this_property": ["r²SCAN single point (18 atoms, 80 k-points): 36 s on 4 vCPUs (AMD EPYC).", "r²SCAN single point, 144 runs: from 12 s (18 atoms, 80 k-points) to 38 s (36 atoms, 40 k-points) on 16 vCPUs (AMD EPYC), summing to 60 min.", "r²SCAN DFPT permittivity and Born charges with their ground state (18 atoms, 81 k-points, further k-points of its own for the field's response): 46 s on 16 vCPUs (AMD EPYC).", "phonopy, phonon spectrum and thermal properties from given force constants (18 atoms): 5 s on 4 vCPUs (AMD EPYC).", "phonopy, phonon spectrum and thermal properties from given force constants (18 atoms): 20 s on 1 vCPU (Intel Xeon).", "phonopy, phonon density of states from given force constants (18 atoms): 6 s on 1 vCPU (Intel Xeon).", "phonopy, phonon dispersion from given force constants (18 atoms): 1 s on 1 vCPU (Intel Xeon).", "Together these used 16 vCPU-hours."]}}